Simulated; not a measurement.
{"formula": "V2Ru3Pt", "space_group": "I4_1/amd", "property": "orbital make-up of the electronic states", "method": {"name": "r²SCAN, with Löwdin's projections of the states", "program": "our DFT code", "known_error": "In our tests on 61 crystals, our DFT code and VASP agreed within 0.05 eV on a centre and 1 point on a share nine times in ten, but another choice of orbitals often changes a share by 10 to 60% of itself, and typically moves a centre by 0.1 eV, or by 0.3 for an early metal's d and 0.7 for a metal's p."}, "notes": ["Our DFT code projects the states on free atoms' orbitals, made orthogonal by Löwdin's method, and our own script averages over energy, so counts and shares are approximate.", "A shell's centre is the mean energy of the middle 80% of its filled states, over all its element's atoms, and its marks are the means around their 10% and 90% points. Its count includes its share of the bonds, so a formally empty shell has one too.", "Energies are from the Fermi level, and states are counted down to −12 eV, or −17 for V 3d. A shell may have gaps between its marks, so its centre is a mean and needn't be a level. Weight in a distant band can pull a mark far out, and the centre too.", "Densities of states are of both spins, and are converged to about 5%, except beside narrow peaks and in dips. Those at the Fermi level are averaged over about 0.1 eV, so beside a steep edge they take in its tail.", "The rest of the states lies in shells that aren't named, such as most elements' outer s, or in no orbital, as between the atoms. Most metals' empty p shells aren't projected on, so their neighbours' counts and shares take in part of that weight.", "These states are calculated without spin–orbit coupling, which would split Pt 5d."], "structure": {"origin_choice": 2, "cell": {"a": 3.744, "c": 23.49}, "sites": [["V", "8e", 0, 0.25, 0.0444], ["Ru", "4a", 0, 0.75, 0.125], ["Ru", "8e", 0, 0.25, 0.2078], ["Pt", "4b", 0, 0.25, 0.375]], "relaxed_in": "r²SCAN", "starting_structure": "a calculated one from the Alexandria database"}, "values": {"filled_shells": {"V 3d": {"electrons_per_atom": 3.8, "centre_eV": -2.06, "lower_mark_eV": -4.9, "upper_mark_eV": -0.4}, "Ru 4d": {"electrons_per_atom": 7.3, "centre_eV": -2.82, "lower_mark_eV": -5.4, "upper_mark_eV": -0.7}, "Pt 5d": {"electrons_per_atom": 8.8, "centre_eV": -4.5, "lower_mark_eV": -6.0, "upper_mark_eV": -1.6}}, "states_at_the_fermi_level_per_eV_per_atom": 1.16, "mean_states_per_eV_per_atom_in_ranges_from_the_fermi_level": {"−1.5 to 0 eV": 1.08, "−0.3 to 0 eV": 1.03, "0 to 0.3 eV": 1.01, "0 to 1.5 eV": 1.06}, "shares_at_the_fermi_level_percent": {"Ru 4d": 47, "V 3d": 36, "Pt 5d": 7, "the rest": 9}, "states_at_the_fermi_level_per_eV_per_atom_of_its_element": {"V 3d": 1.26, "Ru 4d": 1.09, "Pt 5d": 0.52}}, "ground_state": {"method": "r²SCAN", "program": "our DFT code", "energy_above_hull_meV_per_atom": 124, "magnetic_order": "none"}, "notes_on_the_results": {"notes": ["Within 1.5 eV of the Fermi level the density of states, per eV and atom and averaged over about 0.1 eV, is highest (1.37) at +1.20 eV. Within 1.5 eV of the Fermi level it is lowest (0.79) at +0.70 eV."]}, "run_times": {"this_property": ["Our DFT code, r²SCAN single point with density of states (12 atoms, 10×10×10 k-mesh, 18×18×18 k-mesh for the density of states): 50 s on 16 vCPUs (Intel Xeon)."]}}